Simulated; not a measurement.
{"step": "acac* → CH3CCHC(CH3)O* + O*", "abbreviations": {"acac": "acetylacetonate, C5H7O2"}, "face": "Al₃Sc(111)", "about": "Part of a network of reactions for the thermal atomic layer deposition of Al3Sc on itself. The slab was cut from the crystal at rev-vdW-DF2's lattice (a = 4.094 Å), and is 7.3 Å thick, with its lowest 50% of atoms held and Al and Sc outermost. In rev-vdW-DF2 it had the lowest surface energy of 9 endings of 5 low-index faces that aren't polar, each in its smallest cell, at chemical potentials midway between those of the film's equilibria with its two neighbouring solids. In rev-vdW-DF2's tests of this slab with Cl, CO and an adatom, a finer k-mesh than the energies' moved an energy of adsorption by up to 0.03 eV (2.3%), a wider cell (where the site was the same) by 0.04 eV (2.8%), and more held layers by 0.11 eV (7.6%), where the percentages are of those energies' mean size.", "method": "Plane-wave PAW DFT in our DFT code. rev-vdW-DF2 made the structures and vibrations, from starts that learned potentials proposed, and r²SCAN+rVV10, optB88-vdW and RPBE are single points on those structures. optB88-vdW is close kin to rev-vdW-DF2, so their agreement shows little, and RPBE has no dispersion, so it binds large fragments too weakly. A star marks what is adsorbed. Each fragment is alone in its cell on a clean face, where a film that grows is crowded and rough. Energies are electronic, with no zero-point energy unless they say so. The slab is Al48Sc16, with its lowest 32 atoms held, in a cell of 1.16 nm² by 25 Å, with a dipole correction. Its k-mesh is 2×2 shifted for structures and 3×3 shifted for energies, which are extrapolated from a Gaussian smearing of 0.2 eV. Each energy had a search for lower electronic states. rev-vdW-DF2's also tested for a magnet, and the other methods have spin only where it found one. Wavenumbers are with the slab held still, so by the reduced mass the stretch of a bond to one of its atoms is too low, by up to about half where that atom is much the lighter. Reactants and products are each at their lowest found, and apart, from runs that aren't among those timed here. Atoms count as bonded within 1.22 times the sum of their covalent radii plus 0.1 Å, and hollows of different stacking aren't told apart.", "search": "The learned potential PET-MAD began 18 scans and 40 guesses with the bonds half made, and refined the lowest, which it also tried at 24 other places. Another learned potential climbed from 32 copies of the lowest tops. DFT tried 4 of the lowest paths, and a lower one may exist. Moves between sites and conformers are taken to be faster than the step. One calculator jumped between all these structures, which is the likely cause of any warning on its trajectory's energy.", "known_errors": ["Against 15 barriers of small molecules on Ru, Rh, Ir and NiAl, derived from measurements (three are those of functionals that match molecular beams, one of them RPBE), the mean absolute error was 0.41 eV (46% of the mean size) in rev-vdW-DF2, 0.50 (55%) in r²SCAN+rVV10, 0.35 (39%) in optB88-vdW and 0.16 (18%) in RPBE. On average rev-vdW-DF2 put the 7 from the gas 0.56 eV (77%) too low, the 5 splittings on the surface 0.29 eV (31%) too low and the 3 recombinations 0.28 eV (22%) too high. In rev-vdW-DF2, 29 differences between them of over 0.2 eV (0.87 on average) were 58% off, and 86% had the right sign. So rev-vdW-DF2 missed our pass mark (0.2 eV and 25%, with differences under 50% off and 85% right in sign). RPBE met it. Trends between faces are barely tested. No measured case had a halogen, a precursor or a large ligand, or was on Mo or a silicide.", "A random 162 steps were searched again on PET-MAD alone, about three times as hard and from another seed. In rev-vdW-DF2 its top was over 0.1 eV lower (about 14% of a typical barrier) in 24, and that much higher in 11. Only 10 of the lower ones were converged saddles that lead to the products, and those were at most 0.5 eV lower.", "As a test of the program alone, VASP made r²SCAN+rVV10 single points on the same structures for 1099 steps of smaller fragments without spin. Its barriers differed from our DFT code's by a mean 0.004 eV (0.6% of their mean size), and by at most 0.03."], "outcome": "The top is a saddle that was converged on DFT's forces, with a negative curvature along its mode. DFT relaxations from its two sides gave the structures before and after it. Those could stop at 0.05 eV/Å, so either may be a shelf and no true minimum.", "top_above_the_reactants_eV": {"rev-vdW-DF2": 0.28, "r²SCAN+rVV10": 0.28, "optB88-vdW": 0.25, "RPBE": 0.64, "range": "0.39 eV, 108% of their mean size (0.03 eV without RPBE)"}, "reaction_energy_eV": {"rev-vdW-DF2": -1.69, "r²SCAN+rVV10": -1.82, "optB88-vdW": -1.75, "RPBE": -1.32, "range": "0.50 eV, 30% of their mean size (0.13 eV without RPBE)", "signs": "agree"}, "rates": {"about": "By transition-state theory, at kT/h over the highest in free energy of the top and the two sides, with no tunnelling, diffusion or count of equivalent paths. Where two fragments meet, a constant is per site, and is to be multiplied by both coverages. The adsorbate's atoms vibrate harmonically on a rigid slab, with imaginary modes and those under 50 cm⁻¹ raised to that, which understates the entropy of what is loosely bound.", "°C": [200, 300, 400], "forward": {"rev-vdW-DF2_zero_point_change_to_the_top_eV": -0.07, "rev-vdW-DF2_prefactor_over_the_top_at_300_°C_per_s": "1.0e+12", "log10_rate_constant_per_s": {"rev-vdW-DF2": [9.7, 10.2, 10.5], "r²SCAN+rVV10": [9.8, 10.2, 10.5], "optB88-vdW": [10.0, 10.4, 10.7], "RPBE": [5.9, 7.0, 7.8], "range": [4.1, 3.4, 2.9], "range_without_RPBE": [0.3, 0.2, 0.2]}}, "backward": {"rev-vdW-DF2_zero_point_change_to_the_top_eV": -0.01, "rev-vdW-DF2_prefactor_over_the_top_at_300_°C_per_s": "9.6e+12", "log10_rate_constant_per_s": {"rev-vdW-DF2": [-7.9, -4.2, -1.6], "r²SCAN+rVV10": [-9.2, -5.3, -2.6], "optB88-vdW": [-8.3, -4.5, -1.9], "RPBE": [-7.8, -4.1, -1.5], "range": [1.4, 1.2, 1.1], "range_without_RPBE": [1.3, 1.1, 1.0]}}}, "in_rev-vdW-DF2": {"apart": {"acac*": "O to 1 Al and 1 Sc (×2)", "CH3CCHC(CH3)O*": "C to 1 Sc; H to 1 Sc; C to 2 Al and 1 Sc; O to 1 Al and 1 Sc", "O*": "O to 2 Al and 1 Sc"}, "along_the_path": {"before": {"eV_against_the_top_on_the_structures_mesh": -0.2, "parting_C9–O14_Å": 1.46, "bonded": "O to 1 Al and 1 Sc (×2); C to 1 Al and 1 Sc; C to 1 Sc; H to 1 Sc"}, "top": {"eV_against_the_top_on_the_structures_mesh": 0.0, "parting_C9–O14_Å": 1.76, "bonded": "O to 1 Al and 1 Sc; C to 1 Al and 1 Sc; C to 1 Sc; H to 1 Sc; O to 2 Al and 1 Sc"}, "after": {"eV_against_the_top_on_the_structures_mesh": -1.09, "parting_C9–O14_Å": 2.83, "bonded": "O to 1 Al and 1 Sc; C to 1 Al and 1 Sc; C to 1 Sc; H to 1 Sc; O to 2 Al and 1 Sc"}}, "at_the_top": {"bonds_to_the_slab_Å": {"O6–Al(s)": [1.92], "O6–Sc(s)": [2.2], "C9–Sc(s)": [2.3], "C9–Al(s)": [2.43], "C10–Sc(s)": [2.67], "H11–Sc(s)": [2.26], "O14–Al(s)": [1.86, 2.01], "O14–Sc(s)": [2.21]}, "own_bonds_Å": {"C1–C5": 1.49, "C5–O6": 1.35, "C5–C7": 1.36, "C7–C9": 1.45, "C9–C10": 1.51, "C9–O14": 1.76}, "bader_charge_e": -2.55, "bader_charges_e": {"C1": 0.02, "C5": 0.53, "O6": -1.4, "C7": -0.04, "C9": -0.33, "C10": -0.01, "O14": -1.44}, "work_function_eV": {"clean": 4.43, "with_it": 3.62}, "d_band_centre_of_the_bonded_atoms_when_clean_eV": 1.95, "largest_move_of_a_slab_atom_Å": 0.3, "wavenumbers_cm-1": "355i 72 108 134 158 167 198 224 245 290 291 330 414 439 488 510 560 612 787 903 933 979 1008 1012 1041 1176 1199 1310 1357 1359 1364 1411 1420 1465 1567 2724 2915 2930 2970 3005 3027 3044", "structure_Å": "C1 0.00 0.00 3.34; H2 -1.02 -0.05 3.75; H3 0.18 -0.95 2.81; H4 0.71 0.09 4.17; C5 0.11 1.15 2.40; O6 -0.71 1.09 1.33; C7 0.95 2.21 2.57; H8 1.57 2.23 3.47; C9 0.94 3.39 1.72; C10 0.88 4.67 2.52; H11 0.96 5.62 1.93; H12 -0.08 4.72 3.05; H13 1.71 4.71 3.25; O14 2.52 3.58 0.97; Sc(s) -1.80 -0.21 -0.06; Al(s) -0.48 2.44 -0.01; Sc(s) 1.00 4.73 -0.15; Al(s) 3.92 4.71 0.09; Al(s) 2.57 2.06 -0.10"}}, "run_times": ["a search for a fragment's poses with the learned potential PET-MAD (78 atoms): 840 s on 16 vCPUs (AMD EPYC).", "a search for a step's saddles with the learned potential PET-MAD (78 atoms): 471 s on 16 vCPUs (AMD EPYC).", "rev-vdW-DF2 search for a saddle and its ends in our DFT code, with the learned potential PET-MAD choosing the steps, 2 runs (78 atoms): 775 to 972 s each on 16 vCPUs (Intel Xeon).", "rev-vdW-DF2 relaxation of a slab in our DFT code (64 atoms): 17 s on 16 vCPUs (AMD EPYC).", "rev-vdW-DF2 single point on a slab in our DFT code, with a search for lower electronic states, 3 runs (64 to 78 atoms): 14 to 151 s each on 16 vCPUs (AMD EPYC).", "r²SCAN+rVV10 single point on a slab in our DFT code, with a search for lower electronic states, 2 runs (64 to 78 atoms): 59 to 103 s each on 16 vCPUs (AMD EPYC).", "optB88-vdW single point on a slab in our DFT code, with a search for lower electronic states, 2 runs (64 to 78 atoms): 23 to 42 s each on 16 vCPUs (AMD EPYC).", "RPBE single point on a slab in our DFT code, with a search for lower electronic states, 2 runs (64 to 78 atoms): 12 to 22 s each on 16 vCPUs (AMD EPYC).", "searches for saddles and their ends with a learned potential, and not DFT (78 atoms): 31 s on one shared H100.", "rev-vdW-DF2 force constants of an adsorbate by finite differences in our DFT code, 3 runs (78 atoms): 311 to 833 s each on 16 vCPUs (AMD EPYC, Intel Xeon)."]}